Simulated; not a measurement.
{"formula": "Li2Po", "space_group": "Fm-3m", "property": "Bader charges", "method": {"name": "r²SCAN+rVV10, with Bader's analysis of the density", "program": "our DFT code", "known_error": "In our tests on over 100 crystals, our DFT code's and VASP's mean charges of an element differed by 0.01 e in the median, and by about 0.3 e at most, in perchlorates, where our DFT code's match a calculation with all the electrons."}, "notes": ["A Bader charge is not an oxidation state: in a salt it's usually smaller, and in an alloy it also counts how the atoms share the space.", "Our own script averages the atoms' charges, and gives any maximum of the density on a bond between two like atoms of a non-metal or metalloid to those atoms.", "The values leave out spin–orbit coupling.", "The remaining notes are on the crystal's structure and ground state.", "Nearly all the compounds of Po from which the hull is built are copies of like elements' compounds, so a missing competing phase is likelier than usual.", "Without spin–orbit coupling, the gap in r²SCAN+rVV10 of a compound of Pb, Bi or Po can be far wider than the real one, as it is in PbTe and Bi₂Te₃.", "With spin–orbit coupling a gap in r²SCAN+rVV10 is usually too narrow, so it needn't be nearer the real one than the gap without."], "values": {"mean_charges_e": {"Li": 0.88, "Po": -1.75}, "mean_basin_volumes_Å3": {"Li": 4.2, "Po": 65.9}}, "structure": {"cell": {"a": 6.674}, "sites": [["Li", "8c", 0.25, 0.25, 0.25], ["Po", "4a", 0, 0, 0]], "relaxed_in": "r²SCAN+rVV10", "starting_structure": "a guess, made by putting other elements into another crystal's structure, with its cell estimated from like compounds, by learned potentials and a fit to DFT's volumes"}, "ground_state": {"method": "r²SCAN+rVV10", "program": "our DFT code", "energy_above_hull_meV_per_atom": 0, "magnetic_order": "none"}, "run_times": {"this_property": ["Our DFT code, r²SCAN+rVV10 single point with Bader charges (3 atoms, 8×8×8 k-mesh): 6 s on 4 vCPUs (Intel Xeon)."]}}